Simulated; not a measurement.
{"formula": "MgMnTe2", "space_group": "P-4m2", "property": "lattice thermal conductivity", "of": {"temperature_K": 300}, "method": {"name": "the phonons' Boltzmann equation with three-phonon, four-phonon and isotope scattering but none by spins, and wave-like tunnelling between branches, on forces from r²SCAN+rVV10", "program": "The DFT code, phono3py 4.13 and FourPhonon 1.3, with our own scripts for the force constants", "known_error": "In our test of r²SCAN near 300 K on 44 crystals that are bonded in three dimensions, it lay typically 13% above single crystals' measured values and 50% above polycrystals', and one in ten was off by a factor of 2. None of those was a metal or a magnet, or held hydrogen."}, "notes": ["The conductivity is a mean over directions, for the perfect lattice as it is at 0 K, whether or not that survives to this temperature.", "The force constants were fitted to the forces in 90 randomly displaced supercells, with Born charges found by perturbation theory with PBEsol+U, on the crystal as relaxed in that, with a U of 3.9 eV on Mn.", "The forces are those of the antiferromagnetic state that was calculated, at 0 K. Heat that the spins carry is left out, and so is their scattering of phonons. That scattering would lower the lattice's part, above all where the spins are disordered. In our test at 300 K, MnF₂, MnO and MnTe, and NiO and Fe₂O₃ with a U, came out at 0.7 to 1.4 times their measured conductivities, but Cr₂O₃ at 3.4 times.", "The strongest bonds set the cubic forces' share, which says little of a loosely held atom.", "The carriers' medians are weighted by the heat that each mode carries, and that of the free path needn't be the product of the other two. These medians follow whichever modes still carry the heat, so more scattering can raise them.", "Branches are counted from the lowest at each wavevector.", "The phonons' mesh has 3,757 wavevectors, and a listed mode's share of the heat is that of all its equivalent wavevectors together. The modes nearest Γ also stand for the longer waves that the mesh misses, so their shares, and those of the lowest frequencies, depend on the mesh. The four-phonon rates are sampled at random, so the lifetime and share of a mode that is scattered mostly that way can be far off.", "The grains' walls are taken to scatter every phonon. The values by axis within one grain include tunnelling.", "The crystal is taken as perfectly ordered, and any mixing of its elements on one kind of site, as in a solid solution, would usually lower the conductivity, and greatly if their masses differ widely.", "The heat capacity and the diffusivity too are the vibrations' alone.", "Wavevectors q are in the reciprocal axes of the conventional cell.", "The values leave out spin–orbit coupling.", "The remaining notes are on the crystal's structure and ground state.", "Without a U, the gap in r²SCAN+rVV10 of a compound with moments on an open d shell can be several times too narrow.", "With spin–orbit coupling a gap in r²SCAN+rVV10 is usually too narrow, so it needn't be nearer the real one than the gap without.", "r²SCAN+rVV10 can choose the wrong magnetic order, or give one to a crystal that really has none."], "values": {"conductivity_W_per_m_K": 10, "conductivity_by_axis_W_per_m_K": {"a": 10, "b": 10, "c": 11}, "isotopically_pure_conductivity_W_per_m_K": 11, "conductivity_in_100_nm_grains_W_per_m_K": 4.1, "conductivity_by_axis_within_one_100_nm_grain_W_per_m_K": {"a": 4.2, "b": 4.2, "c": 3.9}, "frequency_below_which_heat_is_carried_in_100_nm_grains_cm-1": {"50%": 42, "90%": 84}, "percent_of_heat_by_the_lowest_three_branches_in_100_nm_grains": 71, "lattice_thermal_diffusivity_mm2_per_s": 8.5, "isochoric_heat_capacity_MJ_per_m3_K": 1.22, "heat_carriers": {"median_free_path_nm": 230, "median_speed_km_per_s": 1.8, "median_lifetime_ps": 110, "percent_of_heat_capacity_that_carries_half_the_heat": 0.92}, "frequency_below_which_heat_is_carried_cm-1": {"50%": 28, "90%": 59}, "percent_of_heat_by_frequency_cm-1": {"0 to 10": 5, "10 to 20": 19, "20 to 30": 30, "30 to 40": 20, "40 to 50": 10, "50 to 60": 7, "60 to 70": 3, "70 to 80": 1, "80 to 90": 1, "over 90": 4}, "percent_of_heat_by_branch": {"1": 24, "2": 31, "3": 32, "4": 5, "5": 6, "6": 1, "7 to 12": 1}, "modes_that_carry_the_most_heat": [{"branch": 3, "at": "q = (1/17, 0, 1/13)", "equivalent_wavevectors": 8, "frequency_cm-1": 23, "speed_km_per_s": 3.9, "lifetime_ps": 370, "percent_of_heat": 5.8}, {"branch": 3, "at": "q = (1/17, 0, 0)", "equivalent_wavevectors": 4, "frequency_cm-1": 16, "speed_km_per_s": 3.6, "lifetime_ps": 450, "percent_of_heat": 3.7}, {"branch": 3, "at": "q = (1/17, 1/17, 1/13)", "equivalent_wavevectors": 8, "frequency_cm-1": 27, "speed_km_per_s": 3.5, "lifetime_ps": 290, "percent_of_heat": 3.4}, {"branch": 3, "at": "q = (1/17, 1/17, 0)", "equivalent_wavevectors": 4, "frequency_cm-1": 21, "speed_km_per_s": 3.4, "lifetime_ps": 290, "percent_of_heat": 1.8}, {"branch": 3, "at": "q = (2/17, 1/17, 1/13)", "equivalent_wavevectors": 16, "frequency_cm-1": 38, "speed_km_per_s": 3.5, "lifetime_ps": 85, "percent_of_heat": 1.6}, {"branch": 3, "at": "q = (1/17, 0, 2/13)", "equivalent_wavevectors": 8, "frequency_cm-1": 34, "speed_km_per_s": 3.6, "lifetime_ps": 140, "percent_of_heat": 1.6}, {"branch": 3, "at": "q = (0, 0, 1/13)", "equivalent_wavevectors": 2, "frequency_cm-1": 14, "speed_km_per_s": 3.4, "lifetime_ps": 440, "percent_of_heat": 1.4}, {"branch": 2, "at": "q = (1/17, 0, 1/13)", "equivalent_wavevectors": 8, "frequency_cm-1": 10, "speed_km_per_s": 1.7, "lifetime_ps": 460, "percent_of_heat": 1.4}], "heat_capacity_weighted_anharmonic_linewidth_percent_of_frequency": 1.0, "cubic_forces_at_classical_thermal_displacements_percent_of_harmonic": 23, "four_phonon_percent_of_heat_carrying_phonons_scattering": 31, "tunnelling_percent_of_conductivity": 0}, "structure": {"cell": {"a": 4.495, "c": 6.363}, "sites": [["Mg", "1a", 0, 0, 0], ["Mn", "1c", 0.5, 0.5, 0.5], ["Te", "2g", 0, 0.5, 0.2576]], "relaxed_in": "r²SCAN+rVV10", "starting_structure": "a calculated one from the Materials Project"}, "ground_state": {"method": "r²SCAN+rVV10", "program": "dft", "energy_above_hull_meV_per_atom": 19, "magnetic_order": "antiferromagnetic"}, "notes_on_the_results": {"notes": ["The conductivity would be 55% higher without four-phonon scattering, and unchanged in the relaxation-time approximation.", "Our own correction for the longest sound waves, which phono3py's mesh samples poorly, gives 10% of the conductivity.", "By the fitted force constants, the lowest optical mode at Γ is 51 cm⁻¹, moving the atoms mostly perpendicular to c, with 75% of its kinetic energy on Te and 15% on Mn; and the lowest mode of the waves that double the cell, at R, is 36 cm⁻¹, moving the atoms mostly perpendicular to c, with 69% of its kinetic energy on Te and 31% on Mn. Under 40 cm⁻¹ the fit can be off by tens of cm⁻¹, and can hide a weak instability. A mode can be low because its atoms are heavy, so these shares needn't show which atom is held most loosely.", "A separate calculation of its harmonic spectrum, by frozen waves, found no imaginary mode at its own wavevectors."]}, "run_times": {"this_property": ["Drawing of randomly displaced supercells: 1 s on 4 vCPUs (Intel Xeon).", "r²SCAN+rVV10 single point, 17 runs (spin-polarised): from 3 s (40 atoms, 6 k-points) to 4 s (32 atoms, 12 k-points) on one H100 GPU, summing to 61 s.", "r²SCAN+rVV10 single point, 44 runs (spin-polarised): from 8 s (24 atoms, 9 k-points) to 72 s (40 atoms, 6 k-points) on 16 vCPUs, summing to 15 min.", "r²SCAN+rVV10 single point, 33 runs (spin-polarised): from 22 s (24 atoms, 9 k-points) to 3.1 min (32 atoms, 12 k-points) on 4 vCPUs, summing to 36 min.", "PBEsol+U single point, 2 runs (8 atoms, spin-polarised): 5 s (32 k-points) and 8 s (147 k-points) on 4 vCPUs.", "PBEsol+U relaxation (8 atoms, 32 k-points, spin-polarised, 5 steps): 11 s on 4 vCPUs (AMD EPYC 9R45).", "PBEsol+U single point with band energies, 2 runs (8 atoms, 147 k-points, spin-polarised): 15 s (bands at 3 k-points) and 29 s (bands at 39 k-points) on 4 vCPUs (Intel Xeon 6975P-C).", "PBEsol+U DFPT permittivity and Born charges with their ground state (8 atoms, 75 k-points, 144-point k-mesh for the field's response in a reduced basis, 1,440-point k-mesh for the sum of the electric susceptibility, spin-polarised): 3.2 min on one H100 GPU.", "phono3py and FourPhonon, phonon Boltzmann transport with three-phonon scattering and randomly sampled four-phonon processes, after a fit of force constants to given forces (4 atoms, 3,757 three-phonon q-points): 1.9 min on 16 vCPUs (AMD EPYC).", "Together these used 6.8 vCPU-hours and 4.2 min of an H100."]}}